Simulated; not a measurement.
{"formula": "Fr2NaCoF6", "space_group": "C2/m", "property": "effective masses", "method": {"name": "r²SCAN+U without spin–orbit coupling or phonons, as the bare bands' conductivity masses, averaged over each edge's carriers at 300 K", "program": "The DFT code and BoltzTraP2 26.3.1"}, "notes": ["A carrier's mass is the harmonic mean over directions.", "The distance to the next band is the least at one k-point, among the states within 0.1 eV of the edge.", "Spin–orbit coupling on its heavy atoms can change the masses markedly.", "The moments are held in their order, which a real crystal may have lost at 300 K. Another order, even of nearly the same energy, can halve or double a heavy mass.", "Values are capped at 50 mₑ. A heavier mass is only rough, and the interpolation's noise can make it far too light.", "These masses can depend strongly on the U, and with the same U two codes differed by a quarter in one of our tests. Real carriers in such a crystal may hop as small polarons, which are left out.", "The remaining notes are on the crystal's structure and ground state.", "Nearly all the compounds of Fr from which the hull is built are copies of like elements' compounds, so a missing competing phase is likelier than usual.", "In our tests on five chlorides and bromides, the gap in r²SCAN with a U was up to 1.5 eV too narrow. We have tested no fluoride, whose gap may be several eV too narrow.", "r²SCAN+U can choose the wrong magnetic order, or give one to a crystal that really has none.", "With a U, an order of the d orbitals can distort a crystal far more than it really does."], "caution": "Some of these results are doubtful; see the notes after them.", "values": {"electron_mass_mₑ": "over 50", "electron_masses_by_direction_mₑ": {"along b": "over 50", "at 14° from [10−1]": "over 50", "at 15° from [101]": "over 50"}, "electron_density_of_states_mass_mₑ": 18, "effective_density_of_conduction_states_at_300_K_per_cm3": 2e+21, "distance_to_the_next_conduction_band_of_its_spin_eV": 0.12, "hole_mass_mₑ": "over 50", "hole_masses_by_direction_mₑ": {"along b": "over 50", "at 2° from [10−1]": "over 50", "at 4° from [101]": "over 50"}, "hole_density_of_states_mass_mₑ": 20, "effective_density_of_valence_states_at_300_K_per_cm3": 2.2e+21, "distance_to_the_next_valence_band_of_its_spin_eV": 0.0}, "structure": {"cell": {"a": 11.005, "b": 6.348, "c": 10.786, "beta": 109.92}, "sites": [["Fr", "4i", 0.1302, 0, 0.383], ["Fr", "4i", 0.2811, 0, 0.8478], ["Na", "4i", 0.405, 0, 0.2102], ["Co", "2a", 0, 0, 0], ["Co", "2d", 0, 0.5, 0.5], ["F", "4i", 0.1845, 0, 0.1082], ["F", "4i", 0.3981, 0, 0.6168], ["F", "8j", 0.0361, 0.2199, 0.8944], ["F", "8j", 0.1052, 0.2888, 0.6133]], "relaxed_in": "r²SCAN+U (U = 2.3 eV on Co)", "starting_structure": "a guess, made by putting other elements into another crystal's structure, with its cell estimated from like compounds, by learned potentials and a fit to DFT's volumes"}, "ground_state": {"method": "r²SCAN+U", "program": "dft", "energy_above_hull_meV_per_atom": 0, "magnetic_order": "antiferromagnetic", "kind_of_order_is_decided_in_this_method": false}, "notes_on_the_results": {"notes": ["Electrons: 120 mₑ along b, 12000 at 14° from [10−1] and 26000 at 15° from [101], with a harmonic mean of 360. Their density-of-states mass, with all bands and valleys, is 18.3 mₑ. At the edge's own wavevector, the next band of its spin lies 0.13 eV higher. Among the states within 0.1 eV of the edge, that vertical distance falls to about 0.12 eV.", "Holes: 60 mₑ along b, 63 at 2° from [10−1] and 270 at 4° from [101], with a harmonic mean of 83. Their density-of-states mass, with all bands and valleys, is 19.9 mₑ. At the edge's own wavevector, the next band of its spin lies 0.04 eV lower. Among the states within 0.1 eV of the edge, that vertical distance falls to zero.", "The magnetic cell is twice as large as the crystal's primitive cell. That folds the bands, so the next band can be the same one, brought from another wavevector.", "A check of the slopes at some points suggests that the interpolation makes the holes about 10% too heavy.", "The remaining notes are on the crystal's structure and ground state.", "The crystal's structure is within 0.1 Å of space group R-3m.", "The crystal's relaxation began in space group R-3m with 20 atoms in the primitive cell, and didn't keep that symmetry.", "The magnetic order is undecided, since the lowest states are too close to rank with confidence.", "The gap depends on the order: in r²SCAN+U and on the same k-points, another state, with a net moment of 4.0 μB per formula unit, has a gap that is 0.07 eV narrower."], "on_the_method": {"known_error": "We have no test on magnets or on bands as narrow as its electrons' and holes', whose masses depend strongly on the functional and the U, and whose real carriers often hop as small polarons."}}, "run_times": {"this_property": ["r²SCAN+U single point with band energies, 7 runs (40 atoms, 54 k-points, spin-polarised): from 56 s (bands at 28 k-points) to 9.6 min (bands at 160 k-points) on 16 vCPUs, summing to 36 min.", "BoltzTraP2, band interpolation and Boltzmann transport (40 atoms, 20 bands, 38 irreducible k-points): 3 s on 4 vCPUs (AMD EPYC).", "Together these used 9.5 vCPU-hours."]}}